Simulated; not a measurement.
{"formula": "NaLi2Nb3N6", "space_group": "C2/m", "property": "relaxed structure and formation energy", "method": {"name": "r²SCAN", "program": "dft", "known_error": "On compounds other than oxides and halides in our tests, it missed measured formation enthalpies by 0.06 eV per atom and volumes by 1.6% on average. Its competing phases and elements may have used any of our builds. Put on one zero, their energies agreed within 0.13 meV per atom in nine of ten, but about one magnetic run in fifty ended in another state."}, "notes": ["A learned potential took the relaxation's first steps, and DFT finished it. No distortion of lower symmetry was looked for, except any that an order of spins or orbitals brings, so the crystal may be unstable against one.", "The hull is built from a list of measured and predicted phases of these elements, in the same method. Most of those were relaxed by a learned potential and then loosely by DFT, which in a few left the potential's cell as it was.", "In our tests the cohesive energies of 22 transition metals missed by 0.4 eV per atom on average, and a compound carries its elements' errors in proportion.", "A label such as Nb1 counts that element's sites, in the structure's order.", "The formation energy is relative to bcc Na, bcc Li, bcc Nb and N₂ molecules.", "Our list of phases has no other structure of this formula, so none was compared.", "The gap in r²SCAN is typically 20 to 30% too narrow, by our tests."], "values": {"formation_energy_eV_per_atom": -1.044, "energy_above_hull_meV_per_atom": 50, "cohesive_energy_eV_per_atom": 5.4, "band_gap_eV": 1.29, "gap_is_direct": false, "least_direct_gap_eV": 1.5, "density_g_per_cm3": 5.02, "volume_Å3_per_atom": 11.01, "magnetic_order": "none", "dimensions_of_bonding": 3, "is_polar": false, "nearest_neighbours_Å": {"Nb–N": 2.03, "Li–N": 2.31, "Na–N": 2.38}, "neighbours": {"Na": "6 N (2 at 2.38 and 4 at 2.39 Å) [NaN₆ octahedron, angles 81 to 99°]", "Li": "6 N at 2.31 to 2.40 Å [LiN₆ octahedron, angles 81 to 98°]", "Nb1": "6 N (4 at 2.08 and 2 at 2.14 Å) and 6 Nb (2 at 3.10 and 4 at 3.12 Å) [NbN₆ octahedron, angles 84 to 96°]", "Nb2": "6 N (1 at 2.03, 2 at 2.09 and 3 at 2.14 Å), 6 Nb (2 at 3.09, 2 at 3.10 and 2 at 3.12 Å) and 3 Li (1 at 3.11 and 2 at 3.12 Å) [NbN₆ octahedron, angles 85 to 97°]", "N1": "3 Nb (2 at 2.09 and 1 at 2.14 Å) and 3 Li (1 at 2.31 and 2 at 2.32 Å)", "N2": "3 Nb (1 at 2.03 and 2 at 2.14 Å), 2 Li at 2.38 Å and 1 Na at 2.38 Å", "N3": "3 Nb (2 at 2.08 and 1 at 2.14 Å), 2 Na at 2.39 Å and 1 Li at 2.40 Å"}, "shortest_distances_of_other_pairs_Å": {"Li–Li": 3.06, "Na–Na": 3.1, "Na–Li": 3.13, "Na–Nb": 3.19}, "lowest_mixture_of_other_formulas": [{"formula": "LiNbN2", "space_group": "Pnma", "share_of_atoms": 0.667, "formation_energy_eV_per_atom": -1.142, "structure_is_from": "the Materials Project"}, {"formula": "NaNbN2", "space_group": "P2/c", "share_of_atoms": 0.333, "formation_energy_eV_per_atom": -0.998, "structure_is_from": "our own calculations"}], "energy_above_that_mixture_meV_per_atom": 50}, "structure": {"cell": {"a": 13.842, "b": 3.103, "c": 6.38, "beta": 105.41}, "sites": [["Na", "2a", 0, 0, 0], ["Li", "4i", 0.3319, 0, 0.6624], ["Nb", "2c", 0, 0, 0.5], ["Nb", "4i", 0.3291, 0, 0.1734], ["N", "4i", 0.1601, 0, 0.6026], ["N", "4i", 0.1772, 0, 0.0607], ["N", "4i", 0.4894, 0, 0.2777]], "relaxed_in": "r²SCAN", "before_relaxation": {"source": "a calculated one from the Alexandria database", "space_group": "C2/m", "cell": {"a": 13.988, "b": 3.126, "c": 6.451, "beta": 105.71}, "sites": [["Na", "2a", 0, 0, 0], ["Li", "4i", 0.3318, 0, 0.6619], ["Nb", "2c", 0, 0, 0.5], ["Nb", "4i", 0.3289, 0, 0.1739], ["N", "4i", 0.1607, 0, 0.6012], ["N", "4i", 0.1767, 0, 0.062], ["N", "4i", 0.4898, 0, 0.2767]]}}, "notes_on_the_results": {"notes": ["Through its 6 N, Na shares edges with 2 Na, 4 Li and 6 Nb, and corners with 6 Nb. Through its 6 N, Li shares edges with 2 Na, 4 Li and 6 Nb, and corners with 6 Nb. Through its 6 N, Nb1 shares edges with 2 Na, 4 Li and 6 Nb, and corners with 4 Na and 2 Li. Through its 6 N, Nb2 shares edges with 2 Na, 4 Li and 6 Nb, and corners with 1 Na and 5 Li.", "No moments survive from a start with parallel spins.", "The band gap is indirect, from Γ to the zone-boundary point k = (0.5, 0.5, 0). The least direct gap lies at Γ. Here k is in the reciprocal axes of the conventional cell."]}, "run_times": {"relaxation_and_ground_state": ["The learned potential PET-MAD, first guess at the structure, which DFT may not use (12 atoms): 17 s on 4 vCPUs (AMD EPYC).", "r²SCAN single point, 2 runs (12 atoms): 11 s (80 k-points, spin-polarised) and 12 s (288 k-points) on 4 vCPUs (Intel Xeon).", "r²SCAN relaxation (12 atoms, 80 k-points, 8 steps): 19 s on 4 vCPUs (Intel Xeon).", "r²SCAN single point with band energies (12 atoms, 80 k-points, bands at 156 k-points): 10 s on 16 vCPUs (Intel Xeon).", "r²SCAN single point with band energies (12 atoms, 80 k-points, bands at 43 k-points): 10 s on 4 vCPUs (Intel Xeon).", "Together these used 7.3 vCPU-minutes."]}}